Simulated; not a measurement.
{"step": "SiF3N(CH3)2* → SiF2N(CH3)2* + F*", "face": "Ti₅Si₃(0001)", "about": "Part of a network of reactions for the thermal atomic layer deposition of Ti5Si3 on itself. The slab was cut from the crystal at rev-vdW-DF2's lattice (a = 7.444, c = 5.105 Å), and is 7.7 Å thick, with its lowest 53% of atoms held and Si and Ti outermost. In rev-vdW-DF2 it had the lowest surface energy of 13 endings of 3 low-index faces that aren't polar, each in its smallest cell, at chemical potentials midway between those of the film's equilibria with its two neighbouring solids. It's a magnet in rev-vdW-DF2, with up to 0.3 μB on an atom, and the learned potentials that proposed its structures take no spin. In rev-vdW-DF2's tests of this slab with Cl, CO and an adatom, a finer k-mesh than the energies' moved an energy of adsorption by up to 0.005 eV (0.2%), and more held layers by 0.08 eV (3.8%), where the percentages are of those energies' mean size. The moments lie in the slab's held underside, and the calculated crystal has none. They vary by a few μB a cell with the method and the k-mesh, at little cost in energy. r²SCAN+rVV10 would make the clean slab a stronger magnet, and 10 meV an atom lower than without spin, but that state isn't used.", "method": "Plane-wave PAW DFT in our DFT code. rev-vdW-DF2 made the structures and vibrations, from starts that learned potentials proposed, and r²SCAN+rVV10, optB88-vdW and RPBE are single points on those structures. optB88-vdW is close kin to rev-vdW-DF2, so their agreement shows little, and RPBE has no dispersion, so it binds large fragments too weakly. A star marks what is adsorbed. Each fragment is alone in its cell on a clean face, where a film that grows is crowded and rough. Energies are electronic, with no zero-point energy unless they say so. The slab is Ti54Si36, with its lowest 48 atoms held, in a cell of 1.44 nm² by 25 Å, with a dipole correction. Its k-mesh is 2×2 shifted for structures and 3×3 shifted for energies, which are extrapolated from a Gaussian smearing of 0.2 eV. Each energy had a search for lower electronic states. rev-vdW-DF2's also tested for a magnet, and the other methods have spin only where it found one. Wavenumbers are with the slab held still, so by the reduced mass the stretch of a bond to one of its atoms is too low, by up to about half where that atom is much the lighter. Reactants and products are each at their lowest found, and apart, from runs that aren't among those timed here. For a metal complex that any cycle doses, a whole silane, H2, O2, O3 and N2O, that is only among the forms in which it lands from the gas. Free molecules and solids were relaxed in rev-vdW-DF2 too, in cells and meshes of their own, and each method has one cutoff for them and the slab. Atoms count as bonded within 1.22 times the sum of their covalent radii plus 0.1 Å, and hollows of different stacking aren't told apart.", "search": "The learned potential PET-MAD began 18 scans and 40 guesses with the bonds half made, and refined the lowest, which it also tried at 24 other places. Another learned potential climbed from 32 copies of the lowest tops. DFT tried 2 of the lowest paths, and a lower one may exist. Moves between sites and conformers are taken to be faster than the step. One calculator jumped between all these structures, which is the likely cause of any warning on its trajectory's energy.", "known_errors": ["Against 15 barriers of small molecules on Ru, Rh, Ir and NiAl, derived from measurements (three are those of functionals that match molecular beams, one of them RPBE), the mean absolute error was 0.41 eV (46% of the mean size) in rev-vdW-DF2, 0.50 (55%) in r²SCAN+rVV10, 0.35 (39%) in optB88-vdW and 0.16 (18%) in RPBE. On average rev-vdW-DF2 put the 7 from the gas 0.56 eV (77%) too low, the 5 splittings on the surface 0.29 eV (31%) too low and the 3 recombinations 0.28 eV (22%) too high. In rev-vdW-DF2, 29 differences between them of over 0.2 eV (0.87 on average) were 58% off, and 86% had the right sign. So rev-vdW-DF2 missed our pass mark (0.2 eV and 25%, with differences under 50% off and 85% right in sign). RPBE met it. Trends between faces are barely tested. No measured case had a halogen, a precursor or a large ligand, or was on Mo or a silicide.", "A random 162 steps were searched again on PET-MAD alone, about three times as hard and from another seed. In rev-vdW-DF2 its top was over 0.1 eV lower (about 14% of a typical barrier) in 24, and that much higher in 11. Only 10 of the lower ones were converged saddles that lead to the products, and those were at most 0.5 eV lower.", "As a test of the program alone, VASP made r²SCAN+rVV10 single points on the same structures for 1099 steps of smaller fragments without spin. Its barriers differed from our DFT code's by a mean 0.004 eV (0.6% of their mean size), and by at most 0.03."], "outcome": "The top is a saddle that was converged on DFT's forces, with a negative curvature along its mode. DFT relaxations from its two sides gave the structures before and after it. Those could stop at 0.05 eV/Å, so either may be a shelf and no true minimum.", "top_above_the_reactants_eV": {"rev-vdW-DF2": 0.11, "r²SCAN+rVV10": 0.18, "optB88-vdW": 0.11, "RPBE": 0.08, "range": "0.10 eV, 83% of their mean size (0.07 eV without RPBE)"}, "top_above_the_free_molecule_eV": {"rev-vdW-DF2": -1.99, "r²SCAN+rVV10": -2.1, "optB88-vdW": -2.02, "RPBE": -0.6, "range": "1.50 eV, 89% of their mean size (0.11 eV without RPBE)", "signs": "agree"}, "reaction_energy_eV": {"rev-vdW-DF2": -1.46, "r²SCAN+rVV10": -1.44, "optB88-vdW": -1.44, "RPBE": -1.37, "range": "0.09 eV, 6% of their mean size (0.02 eV without RPBE)", "signs": "agree"}, "rates": {"about": "By transition-state theory, at kT/h over the highest in free energy of the top and the two sides, with no tunnelling, diffusion or count of equivalent paths. Where two fragments meet, a constant is per site, and is to be multiplied by both coverages. The adsorbate's atoms vibrate harmonically on a rigid slab, with imaginary modes and those under 50 cm⁻¹ raised to that, which understates the entropy of what is loosely bound.", "°C": [200, 300, 400], "forward": {"rev-vdW-DF2_zero_point_change_to_the_top_eV": -0.02, "rev-vdW-DF2_prefactor_over_the_top_at_300_°C_per_s": "7.5e+12", "log10_rate_constant_per_s": {"rev-vdW-DF2": [11.9, 12.1, 12.2], "r²SCAN+rVV10": [11.2, 11.5, 11.7], "optB88-vdW": [11.9, 12.1, 12.3], "RPBE": [12.2, 12.4, 12.5], "range": [1.0, 0.9, 0.8], "range_without_RPBE": [0.7, 0.6, 0.6]}}, "backward": {"rev-vdW-DF2_zero_point_change_to_the_top_eV": 0.0, "rev-vdW-DF2_prefactor_over_the_top_at_300_°C_per_s": "2.8e+12", "log10_rate_constant_per_s": {"rev-vdW-DF2": [-4.3, -1.3, 0.7], "r²SCAN+rVV10": [-4.8, -1.8, 0.3], "optB88-vdW": [-4.1, -1.2, 0.9], "RPBE": [-3.0, -0.3, 1.6], "range": [1.8, 1.5, 1.3], "range_without_RPBE": [0.7, 0.6, 0.6]}}, "from_the_gas": {"about": "Of an ideal gas that is trapped at every collision, and then either leaves or takes this step, on 15 sites a nm².", "collisions_per_site_and_s_at_10_Pa": [7100.0, 6500.0, 6000.0], "log10_chance_per_collision": {"rev-vdW-DF2": [0.0, 0.0, 0.0], "r²SCAN+rVV10": [0.0, 0.0, 0.0], "optB88-vdW": [0.0, 0.0, 0.0], "RPBE": [-0.3, -1.1, -1.7], "range": [0.3, 1.1, 1.7], "range_without_RPBE": [0.0, 0.0, 0.0]}}}, "in_rev-vdW-DF2": {"apart": {"SiF3N(CH3)2*": "N to 1 Ti; Si to 3 Ti; F to 1 Ti (×2)", "SiF2N(CH3)2*": "N to 1 Ti; Si to 3 Ti; F to 1 Ti", "F*": "F to 3 Ti"}, "along_the_path": {"before": {"eV_against_the_top_on_the_structures_mesh": -0.12, "parting_Si10–F13_Å": 1.8, "bonded": "N to 1 Ti; Si to 3 Ti; F to 1 Ti (×2)"}, "top": {"eV_against_the_top_on_the_structures_mesh": 0.0, "parting_Si10–F13_Å": 2.27, "bonded": "N to 1 Ti; Si to 3 Ti; F to 1 Ti (×2)"}, "after": {"eV_against_the_top_on_the_structures_mesh": -0.06, "parting_Si10–F13_Å": 2.77, "bonded": "N to 1 Ti; Si to 3 Ti; F to 1 Ti (×2)"}}, "at_the_top": {"bonds_to_the_slab_Å": {"N5–Ti(s)": [2.27], "Si10–Ti(s)": [2.65, 2.7, 2.82], "F12–Ti(s)": [2.15], "F13–Ti(s)": [1.88]}, "own_bonds_Å": {"C1–N5": 1.49, "N5–C6": 1.49, "N5–Si10": 1.82, "Si10–F11": 1.61, "Si10–F12": 1.73, "Si10–F13": 2.27}, "bader_charge_e": -1.22, "bader_charges_e": {"C1": 0.29, "N5": -1.42, "C6": 0.28, "Si10": 1.89, "F11": -0.84, "F12": -0.85, "F13": -0.7}, "work_function_eV": {"clean": 4.54, "with_it": 4.57}, "d_band_centre_of_the_bonded_atoms_when_clean_eV": 0.95, "moment_of_the_cell_μB": {"clean": 2.07, "with_it": 0.27}, "largest_move_of_a_slab_atom_Å": 0.26, "wavenumbers_cm-1": "96i 84 88 104 133 167 172 188 194 220 237 257 276 296 378 414 483 498 563 605 831 890 1006 1080 1088 1137 1212 1390 1418 1422 1435 1439 1452 2919 2924 2982 2988 3029 3033", "structure_Å": "C1 0.00 0.00 2.96; H2 -0.22 -0.15 4.03; H3 0.96 0.53 2.85; H4 -0.79 0.62 2.52; N5 0.09 -1.31 2.26; C6 1.09 -2.14 2.97; H7 2.09 -1.70 2.84; H8 0.85 -2.19 4.05; H9 1.10 -3.17 2.58; Si10 -1.49 -2.16 1.97; F11 -1.91 -2.71 3.43; F12 -2.69 -0.92 2.00; F13 -0.97 -4.37 1.88; Ti(s) 0.32 -1.27 0.00; Ti(s) -1.27 -4.05 0.05; Ti(s) -2.87 -1.29 -0.12"}}, "doubts": ["Some of these results are doubtful; see the notes after them."], "notes_on_the_results": {"doubts": ["SiF3N(CH3)2* has no spin in r²SCAN+rVV10, which would make the slab a stronger magnet. Its energy includes rev-vdW-DF2's change with spin less the clean slab's, of -0.01 eV.", "SiF3N(CH3)2* had the program's warning on its electronic state: unconfirmed state.", "SiF2N(CH3)2* has no spin in r²SCAN+rVV10, which would make the slab a stronger magnet. Its energy includes rev-vdW-DF2's change with spin less the clean slab's, of -0.02 eV.", "SiF2N(CH3)2* had the program's warning on its electronic state: unconfirmed state.", "F* has no spin in r²SCAN+rVV10, which would make the slab a stronger magnet. Its energy includes rev-vdW-DF2's change with spin less the clean slab's, of -0.04 eV.", "F* had the program's warning on its electronic state: changed order, unconfirmed state.", "The top has no spin in r²SCAN+rVV10, which would make the slab a stronger magnet. Its energy includes rev-vdW-DF2's change with spin less the clean slab's, of -0.01 eV.", "The top had the program's warning on its electronic state: unconfirmed state."]}, "run_times": ["a search for a fragment's poses with the learned potential PET-MAD (103 atoms): 1,828 s on 16 vCPUs (AMD EPYC).", "a search for a step's saddles with the learned potential PET-MAD (103 atoms): 788 s on 16 vCPUs (AMD EPYC).", "rev-vdW-DF2 search for a saddle and its ends in our DFT code, with the learned potential PET-MAD choosing the steps (103 atoms): 4,961 s on 16 vCPUs (Intel Xeon).", "rev-vdW-DF2 relaxation of a slab in our DFT code (90 atoms): 360 s on 16 vCPUs (AMD EPYC).", "rev-vdW-DF2 single point on a slab in our DFT code, with a search for lower electronic states, 4 runs (90 to 103 atoms): 38 to 9,352 s each on 16 vCPUs (AMD EPYC, Intel Xeon).", "r²SCAN+rVV10 single point on a slab in our DFT code, with a search for lower electronic states, 2 runs (90 to 103 atoms): 309 to 334 s each on 16 vCPUs (Intel Xeon).", "optB88-vdW single point on a slab in our DFT code, with a search for lower electronic states (90 atoms): 889 s on 16 vCPUs (AMD EPYC).", "RPBE single point on a slab in our DFT code, with a search for lower electronic states (90 atoms): 1,175 s on 16 vCPUs (AMD EPYC).", "searches for saddles and their ends with a learned potential, and not DFT (103 atoms): 28 s on one shared H100.", "rev-vdW-DF2 single point on a slab in our DFT code, with a search for lower electronic states (103 atoms): 3,234 s on 32 vCPUs (Intel Xeon).", "optB88-vdW single point on a slab in our DFT code, with a search for lower electronic states (103 atoms): 522 s on 32 vCPUs (AMD EPYC).", "RPBE single point on a slab in our DFT code, with a search for lower electronic states (103 atoms): 694 s on 32 vCPUs (AMD EPYC).", "rev-vdW-DF2 force constants of an adsorbate by finite differences in our DFT code, 3 runs (103 atoms): 1,212 to 1,494 s each on 16 vCPUs (Intel Xeon)."]}